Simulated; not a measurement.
{"formula": "Co3AlC", "space_group": "Pm-3m", "property": "magnetic moments under pressure", "method": {"name": "r²SCAN, from cells of slightly less and more volume with the shape and atoms relaxed, at 0 K", "program": "dft", "known_error": "In our tests of r²SCAN on three strongly magnetic metals, the net moment's fall with pressure was within 12% of the measured one in two of them, but three times too small in YFe₂, and in 29 crystals whose d ln m/d ln V was 1 or more, another meta-GGA found no magnetic order in half, and typically differed by a factor of two in the rest."}, "notes": ["The remaining notes are on the crystal's structure and ground state.", "r²SCAN puts the magnetic metals Cr, Fe and Co too low in energy beside many of their compounds, so one that has been made can seem unstable, most of all where that element is among its competing phases.", "r²SCAN can give a metal moments that are too large, or that the real one lacks, and can choose the wrong order."], "values": {"log_moment_slope_with_log_volume": 1.57, "hydrostatic_bulk_modulus_GPa": 222}, "structure": {"cell": {"a": 3.718}, "sites": [["Co", "3c", 0, 0.5, 0.5], ["Al", "1a", 0, 0, 0], ["C", "1b", 0.5, 0.5, 0.5]], "relaxed_in": "r²SCAN", "starting_structure": "a calculated one from the Materials Project"}, "ground_state": {"method": "r²SCAN", "program": "dft", "energy_above_hull_meV_per_atom": 112, "magnetic_order": "ferromagnetic"}, "notes_on_the_results": {"notes": ["With 2% less and more volume (steps of 0.02 in ln V), and the shape and atoms relaxed, in the same magnetic order, the pressure changes by +4.62 and −4.27 GPa, which is a bulk modulus of 222 GPa.", "The integral of the spin density's size, which is 0.69 μB per atom, changes by −3.31% when squeezed and by +2.97% when stretched, so d ln m/d ln V is 1.57. The net moment changes by −0.092 and +0.080 μB per formula unit."]}, "run_times": {"this_property": ["r²SCAN relaxation in a fixed cell, 3 runs (5 atoms, 13×13×13 k-mesh, spin-polarised, 1 step): 5 to 6 s each on 16 vCPUs (AMD EPYC), summing to 16 s."]}}